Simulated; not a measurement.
{"formula": "C18H12O14Y2", "space_group": "P-1", "property": "band gap", "method": {"name": "HSE06, without phonons or spin–orbit coupling, but for the values that name the coupling", "program": "dft"}, "notes": ["Coordinates of k are in the reciprocal axes of the conventional cell."], "structure": {"cell": {"a": 7.03, "b": 7.503, "c": 10.121, "alpha": 75.05, "beta": 72, "gamma": 88.06}, "sites": [["Y", "2i", 0.1866, 0.2838, 0.4867], ["H", "2i", 0.2239, 0.4136, 0.1503], ["H", "2i", 0.1907, 0.8002, 0.0879], ["H", "2i", 0.337, 0.3908, 0.8992], ["H", "2i", 0.279, 0.6618, 0.3275], ["H", "2i", 0.439, 0.8048, 0.8514], ["H", "2i", 0.4937, 0.587, 0.3288], ["C", "2i", 0.0646, 0.4895, 0.8577], ["C", "2i", 0.1284, 0.4646, 0.7098], ["C", "2i", 0.1258, 0.4498, 0.0847], ["C", "2i", 0.1897, 0.4386, 0.9434], ["C", "2i", 0.2133, 0.9885, 0.2761], ["C", "2i", 0.327, 0.8864, 0.0491], ["C", "2i", 0.3607, 0.9969, 0.1323], ["C", "2i", 0.4186, 0.9287, 0.5568], ["C", "2i", 0.4656, 0.8888, 0.9171], ["O", "2i", 0.0343, 0.5334, 0.6213], ["O", "2i", 0.1152, 0.8358, 0.3443], ["O", "2i", 0.1974, 0.1278, 0.324], ["O", "2i", 0.2497, 0.9877, 0.6052], ["O", "2i", 0.2702, 0.3593, 0.6752], ["O", "2i", 0.3591, 0.5519, 0.3312], ["O", "2i", 0.4711, 0.7659, 0.5908]], "relaxed_in": "r²SCAN+rVV10", "starting_structure": "a measured one from the Crystallography Open Database"}, "values": {"band_gap_eV": 4.34, "gap_type": "direct", "valence_top_at": "zone-boundary point k = (0.5, −0.5, 0)", "conduction_bottom_at": "zone-boundary point k = (0.5, −0.5, 0)", "least_direct_gap_eV": 4.34, "band_gap_with_spin_orbit_eV": 4.34}, "ground_state": {"method": "r²SCAN+rVV10", "program": "dft", "energy_above_hull_meV_per_atom": 135, "band_gap_eV": 3.25, "magnetic_order": "none"}, "notes_on_the_results": {"notes": ["Spin–orbit coupling doesn't change the gap in r²SCAN on this structure, and so is taken not to change HSE06's."], "on_the_method": {"known_error": "In our tests on crystals other than halides to which it gave 4 to 6 eV, HSE06 missed 14 measured band gaps by 0.4 eV on average, nearly always too narrow, and 28 edges of absorption by as much, either way."}}, "run_times": {"this_property": ["HSE06 single point with band energies (46 atoms, 12 k-points, bands at 6 k-points): 36 s on 16 vCPUs (AMD EPYC).", "r²SCAN single point, 2 runs (46 atoms): 17 s (84 k-points) and 18 s (24 k-points) on 16 vCPUs (AMD EPYC).", "r²SCAN single point with band energies, 2 runs (46 atoms, 24 k-points): 13 s (bands at 59 k-points) and 30 s (bands at 108 k-points) on 16 vCPUs (AMD EPYC).", "r²SCAN+SOC single point with band energies (46 atoms, 24 k-points, with a search for the band edges over many further k-points): 26 s on 16 vCPUs (AMD EPYC).", "Together these used 37 vCPU-minutes.", "Of these, the runs added for a study of the band edges with spin–orbit coupling (methods run: r²SCAN, r²SCAN+SOC) used 28 vCPU-minutes.", "A calculation may also rest on runs that weren't added for it."]}}